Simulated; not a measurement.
{"material": "amorphous SiO₂/largely crystalline HfO₂ with an oxide layer of 75% Pb and 25% Ce", "family": "dipole layers between amorphous silica and largely crystalline hafnia", "design": {"dopant": "Pb", "codopant": "Ce", "share": 25}, "added_cations_1e14_per_cm2": {"Ce": 1.81, "Pb": 5.44}, "method": "Learned potentials made this structure. NEP89 quenched the two films, and PET-MAD relaxed them, and then, with every mass set to 25 u, melted the middle of the stack at 5000 K, held it at 3200 K for 4.5 ps, cooled it to 1400 K in 9 ps and then to 100 K, and relaxed it. r²SCAN at 500 eV (PAW, Γ point, dipole correction) then relaxed it for up to 12 steps, towards 0.12 eV/Å. Atoms tagged 0 stayed where the potentials put them, and those tagged 2 moved as one body. The undoped stacks' and crystalline oxides' values were calculated beforehand in the DFT code, with the same PAW files. A threshold shift is the vacuum step of a blank, which is the same stack with a layer of HfO₂, less this stack's.", "check_against_measurements": "This method missed its check: for six elements, differences between mean shifts were 0.32 V off, where 0.25 was allowed and predicting no change gives 0.44. That supports a large change's direction, and not its size. The other quantities are unchecked. No measured shift was compared for Ce. No measured shift was compared for Pb.", "limits": "There is no silicon channel, gate metal or fixed charge, and the layer was put at the interface by hand. The potentials have no explicit long-range electrostatics. PET-MAD's energies favour large dipoles more than r²SCAN's do, so it probably exaggerates differences between layers. The slab's free faces can set its gap. The melt's height is fixed by an assumed volume for each oxide, which the added thickness mostly repeats.", "note": "This is one small glass. Its step scatters from glass to glass by 0.6 to 1.2 V, depending on the layer, so only the mean of many is a prediction. A state's shares are as the DFT code divides it among the atoms, and another division would give other shares.", "zero_of_the_shifts": "The blank only adds HfO₂ to HfO₂, which should shift nothing, yet its vacuum step lies 0.26 ± 0.05 V from that of the stack with no layer, for an unknown cause. So the zero of these shifts is unsure by about that much, and those from the blank were mostly more negative than the measured ones.", "threshold_shift_of_all_cells_V": {"mean": -0.707, "standard_error": 0.065, "cells": 122, "mean_from_the_stack_with_no_layer": -0.448}, "r2SCAN": {"vacuum_step_hafnia_less_silica_eV": -1.531, "slab_gap_eV": 1.685, "highest_filled_state_shares": {"Si": 0.0, "O": 0.94, "Hf": 0.05, "Pb": 0.0, "Ce": 0.01}, "lowest_empty_state_shares": {"Si": 0.0, "O": 0.05, "Hf": 0.0, "Pb": 0.0, "Ce": 0.95}, "threshold_shift_V": -0.075, "largest_force_left_eV_per_angstrom": 0.053, "dopants": {"Ce": {"effective_coordination_number": 6.01, "oxygen_bond_angstrom": 2.272, "share_of_its_oxygens_on_Si": 0.5, "share_of_its_oxygens_on_Hf": 0.5}, "Pb": {"effective_coordination_number": 3.04, "oxygen_bond_angstrom": 2.288, "share_of_its_oxygens_on_Si": 0.62, "share_of_its_oxygens_on_Hf": 0.38}}, "Si_O_Si_bridges": 40, "oxygens_on_one_Si": 16, "O_O_bonds": 0}, "structure_from_the_learned_potentials": {"cell_angstrom": [10.5, 10.5, 30.0], "elements": "Si Si O O Si O O Si O Si Si Si O O O O Si Si O O O O Si O O O O O Si O Si O O O O O Si O Si O Si O O O O O O O O O Si O Si Si Si Si O Si O O O O O Si Si O O O O O O Si O Hf O Hf O O O O O O O O O Hf O Hf Hf O O O O O O Hf Hf O Hf Hf O O O O O O Hf Hf O Hf Hf Hf O O Hf O Hf O O Hf O Hf O O Hf Hf O Hf O O O O O O Hf O O O O Hf O Hf O O O O O O Pb Pb O O O O Pb Ce Pb Pb Ce Pb O O", "tags": "011000010001101000101101010110100101011010111000000101110001111011010101222121111121211212211212111121122221112122212222222212112221112211221111111111111111111111", "positions_angstrom": [[4.136, 7.156, 6.493], [0.827, 2.381, 16.651], [7.766, 2.768, 11.338], [8.192, 3.64, 8.811], [0.783, 10.255, 6.145], [3.46, 0.611, 9.177], [5.888, 6.121, 8.712], [5.912, 8.437, 11.538], [10.328, 5.417, 8.09], [1.398, 2.364, 6.639], [1.23, 7.497, 6.064], [5.195, 7.142, 14.275], [7.334, 7.74, 11.177], [1.045, 3.868, 6.215], [2.651, 2.85, 10.24], [9.166, 0.664, 9.01], [3.33, 0.616, 7.57], [4.938, 7.411, 9.108], [9.697, 2.122, 19.291], [4.761, 0.127, 7.031], [7.171, 4.43, 16.908], [5.714, 8.318, 13.186], [5.347, 4.935, 7.69], [3.498, 0.8, 11.702], [4.253, 4.158, 8.599], [5.796, 10.05, 11.217], [7.31, 9.97, 7.246], [1.303, 6.523, 10.036], [7.652, 9.298, 17.583], [4.71, 5.647, 6.374], [8.641, 3.715, 10.354], [0.608, 2.029, 8.02], [0.932, 1.259, 5.51], [1.044, 0.782, 10.331], [3.703, 7.352, 8.052], [4.249, 4.635, 11.276], [5.804, 9.42, 7.314], [5.183, 2.261, 10.36], [8.752, 6.903, 10.959], [8.168, 1.87, 6.865], [10.432, 1.613, 9.438], [9.794, 10.191, 6.741], [7.735, 3.148, 13.917], [5.899, 1.616, 12.773], [4.15, 6.27, 13.382], [0.265, 6.257, 5.621], [1.03, 7.616, 7.694], [5.348, 8.243, 6.246], [2.071, 10.156, 7.163], [5.714, 8.797, 8.818], [7.937, 3.423, 7.238], [10.081, 2.928, 10.323], [8.584, 0.428, 7.488], [2.592, 1.239, 10.391], [4.131, 3.526, 10.099], [3.562, 4.866, 12.765], [6.418, 3.913, 7.061], [10.377, 4.962, 6.528], [2.784, 7.264, 5.636], [4.739, 7.598, 10.726], [6.243, 9.655, 18.401], [8.566, 5.252, 10.864], [8.353, 0.685, 13.043], [0.256, 6.779, 8.859], [5.137, 1.028, 11.458], [9.705, 7.218, 12.214], [2.973, 2.084, 6.94], [9.378, 7.399, 9.517], [0.846, 8.879, 5.294], [1.961, 5.063, 12.666], [8.918, 4.305, 6.283], [7.534, 2.032, 12.773], [3.536, 0.332, 24.642], [10.156, 7.33, 23.178], [6.022, 2.08, 22.878], [0.896, 5.473, 20.383], [6.02, 5.58, 22.886], [4.824, 7.501, 21.121], [9.915, 3.227, 16.796], [7.273, 1.844, 18.53], [5.453, 2.142, 15.835], [4.038, 3.655, 13.731], [0.77, 9.078, 22.886], [7.487, 10.294, 16.309], [0.768, 5.581, 22.892], [5.615, 1.061, 17.51], [9.852, 0.338, 21.057], [2.243, 2.081, 24.27], [5.763, 9.202, 20.346], [8.784, 3.829, 24.647], [8.745, 2.086, 22.683], [3.832, 9.008, 19.231], [4.461, 4.854, 16.34], [3.498, 2.087, 22.686], [4.696, 0.297, 21.087], [10.155, 3.83, 23.175], [2.59, 4.964, 17.213], [2.294, 6.951, 20.774], [0.464, 0.549, 19.199], [8.211, 1.731, 20.607], [6.02, 9.079, 22.883], [0.75, 0.863, 17.246], [7.692, 3.668, 20.342], [3.496, 9.078, 22.69], [3.534, 3.83, 24.645], [8.742, 5.579, 22.69], [2.242, 5.579, 24.275], [2.565, 8.919, 20.684], [0.758, 9.09, 19.765], [9.076, 8.932, 20.533], [2.242, 9.078, 24.274], [8.431, 3.47, 18.17], [8.784, 0.333, 24.637], [8.783, 7.33, 24.648], [7.491, 9.078, 24.271], [9.905, 7.065, 21.005], [10.159, 0.33, 23.17], [6.343, 3.829, 24.696], [3.493, 5.579, 22.688], [7.493, 2.081, 24.267], [3.533, 7.329, 24.643], [4.908, 0.331, 23.172], [6.345, 0.332, 24.696], [1.093, 3.828, 24.702], [4.163, 5.639, 20.427], [7.491, 5.579, 24.273], [6.138, 5.705, 19.575], [3.571, 2.27, 20.466], [1.096, 0.331, 24.696], [1.093, 7.332, 24.706], [6.343, 7.33, 24.699], [8.971, 9.551, 18.548], [4.488, 2.009, 18.795], [4.052, 0.099, 16.6], [4.905, 3.83, 23.171], [8.745, 9.076, 22.688], [4.834, 3.808, 21.11], [1.087, 5.819, 18.42], [0.771, 2.082, 22.883], [4.906, 7.328, 23.172], [1.39, 5.505, 15.743], [8.002, 5.666, 20.575], [7.433, 7.779, 20.435], [2.107, 0.838, 20.226], [10.179, 4.131, 21.128], [6.414, 6.175, 14.745], [7.384, 10.397, 20.737], [2.519, 4.193, 20.223], [10.008, 6.464, 17.041], [1.434, 7.344, 11.988], [7.572, 7.719, 17.224], [2.006, 3.121, 17.507], [8.983, 5.399, 18.861], [3.824, 6.099, 18.474], [0.352, 4.293, 14.093], [5.878, 6.224, 17.398], [3.476, 1.395, 14.654], [3.04, 8.798, 17.021], [6.013, 3.95, 14.922], [8.129, 9.427, 14.258], [1.315, 2.412, 15.085], [4.648, 7.754, 15.673]]}, "structure_after_r2SCAN": {"cell_angstrom": [10.5, 10.5, 30.0], "elements": "Si Si O O Si O O Si O Si Si Si O O O O Si Si O O O O Si O O O O O Si O Si O O O O O Si O Si O Si O O O O O O O O O Si O Si Si Si Si O Si O O O O O Si Si O O O O O O Si O Hf O Hf O O O O O O O O O Hf O Hf Hf O O O O O O Hf Hf O Hf Hf O O O O O O Hf Hf O Hf Hf Hf O O Hf O Hf O O Hf O Hf O O Hf Hf O Hf O O O O O O Hf O O O O Hf O Hf O O O O O O Pb Pb O O O O Pb Ce Pb Pb Ce Pb O O", "tags": "011000010001101000101101010110100101011010111000000101110001111011010101222121111121211212211212111121122221112122212222222212112221112211221111111111111111111111", "positions_angstrom": [[4.136, 7.156, 6.493], [0.66, 2.555, 16.384], [7.739, 2.842, 11.318], [8.192, 3.64, 8.811], [0.783, 10.255, 6.145], [3.46, 0.611, 9.177], [5.888, 6.121, 8.712], [5.921, 8.476, 11.486], [10.328, 5.417, 8.09], [1.398, 2.364, 6.639], [1.23, 7.497, 6.064], [5.185, 7.241, 14.2], [7.333, 7.744, 11.155], [1.045, 3.868, 6.215], [2.654, 2.849, 10.264], [9.166, 0.664, 9.01], [3.33, 0.616, 7.57], [4.938, 7.411, 9.108], [9.536, 2.284, 19.038], [4.761, 0.127, 7.031], [6.96, 4.529, 16.712], [5.689, 8.406, 13.122], [5.347, 4.935, 7.69], [3.523, 0.786, 11.687], [4.253, 4.158, 8.599], [5.836, 10.083, 11.147], [7.31, 9.97, 7.246], [1.302, 6.537, 10.032], [7.518, 9.476, 17.349], [4.71, 5.647, 6.374], [8.656, 3.742, 10.342], [0.608, 2.029, 8.02], [0.932, 1.259, 5.51], [1.047, 0.782, 10.336], [3.703, 7.352, 8.052], [4.244, 4.709, 11.191], [5.804, 9.42, 7.314], [5.182, 2.282, 10.342], [8.767, 6.934, 10.943], [8.168, 1.87, 6.865], [10.433, 1.611, 9.438], [9.794, 10.191, 6.741], [7.669, 3.23, 13.891], [5.915, 1.624, 12.74], [4.229, 6.26, 13.317], [0.265, 6.257, 5.621], [1.03, 7.616, 7.694], [5.348, 8.243, 6.246], [2.071, 10.156, 7.163], [5.714, 8.797, 8.818], [7.937, 3.423, 7.238], [10.083, 2.928, 10.326], [8.584, 0.428, 7.488], [2.598, 1.235, 10.393], [4.126, 3.535, 10.087], [3.509, 4.944, 12.648], [6.418, 3.913, 7.061], [10.377, 4.962, 6.528], [2.784, 7.264, 5.636], [4.73, 7.624, 10.719], [6.096, 9.797, 18.15], [8.615, 5.281, 10.85], [8.419, 0.796, 12.972], [0.256, 6.779, 8.859], [5.159, 1.041, 11.427], [9.722, 7.275, 12.188], [2.973, 2.084, 6.94], [9.386, 7.426, 9.5], [0.846, 8.879, 5.294], [1.938, 5.259, 12.532], [8.918, 4.305, 6.283], [7.527, 2.101, 12.753], [3.333, 0.504, 24.378], [9.953, 7.502, 22.915], [5.819, 2.252, 22.615], [0.735, 5.674, 20.097], [5.816, 5.752, 22.622], [4.653, 7.666, 20.864], [9.77, 3.429, 16.554], [7.114, 1.975, 18.294], [5.277, 2.26, 15.615], [3.883, 3.667, 13.559], [0.567, 9.25, 22.622], [7.373, 10.449, 16.061], [0.565, 5.753, 22.628], [5.436, 1.214, 17.285], [9.676, 0.506, 20.798], [2.04, 2.253, 24.007], [5.6, 9.352, 20.093], [8.581, 4.001, 24.383], [8.542, 2.258, 22.419], [3.666, 9.154, 18.965], [4.329, 5.011, 16.125], [3.295, 2.259, 22.423], [4.488, 0.445, 20.82], [9.952, 4.002, 22.912], [2.453, 5.131, 16.962], [2.124, 7.142, 20.51], [0.269, 0.693, 18.917], [8.031, 1.882, 20.335], [5.817, 9.251, 22.619], [0.568, 1.036, 16.971], [7.514, 3.821, 20.068], [3.293, 9.25, 22.426], [3.331, 4.002, 24.381], [8.539, 5.751, 22.426], [2.039, 5.751, 24.011], [2.392, 9.125, 20.419], [0.584, 9.247, 19.506], [8.905, 9.096, 20.278], [2.038, 9.25, 24.01], [8.272, 3.616, 17.931], [8.581, 0.505, 24.373], [8.58, 7.502, 24.385], [7.288, 9.25, 24.007], [9.727, 7.234, 20.745], [9.956, 0.502, 22.906], [6.14, 4.001, 24.432], [3.29, 5.751, 22.425], [7.29, 2.253, 24.003], [3.33, 7.501, 24.38], [4.705, 0.503, 22.908], [6.142, 0.504, 24.433], [0.89, 4.0, 24.439], [3.987, 5.812, 20.177], [7.288, 5.751, 24.01], [5.969, 5.852, 19.372], [3.384, 2.432, 20.196], [0.892, 0.503, 24.433], [0.89, 7.504, 24.442], [6.14, 7.502, 24.435], [8.82, 9.791, 18.317], [4.311, 2.205, 18.536], [3.892, 0.207, 16.436], [4.702, 4.002, 22.907], [8.542, 9.248, 22.424], [4.632, 3.965, 20.85], [0.93, 6.024, 18.131], [0.568, 2.254, 22.619], [4.702, 7.5, 22.909], [1.296, 5.652, 15.465], [7.876, 5.804, 20.322], [7.267, 7.943, 20.132], [1.925, 0.989, 19.939], [9.958, 4.375, 20.849], [6.424, 6.331, 14.712], [7.196, 10.56, 20.495], [2.33, 4.374, 19.932], [9.844, 6.553, 16.702], [1.441, 7.47, 11.927], [7.494, 7.897, 17.002], [1.864, 3.283, 17.219], [8.795, 5.56, 18.57], [3.684, 6.277, 18.23], [0.224, 4.439, 13.834], [5.777, 6.374, 17.222], [3.3, 1.504, 14.488], [2.868, 8.905, 16.814], [5.869, 4.087, 14.724], [8.171, 9.524, 14.144], [1.119, 2.557, 14.816], [4.564, 7.859, 15.558]]}, "run_times": ["melt and quench of 2 cells with the learned potential PET-MAD, 64 runs (162 atoms): 2,190 to 7,304 s each on 4 vCPUs (AMD EPYC, Intel Xeon).", "r²SCAN relaxation, 128 runs (162 atoms): 320 to 14,587 s each on 16 vCPUs (AMD EPYC, Intel Xeon).", "HSE06 single point, 3 runs (162 atoms): 591 to 923 s each on 16 vCPUs (AMD EPYC)."]}